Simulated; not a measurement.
{"formula": "CaPd4Bi2", "space_group": "P4_2/mnm", "property": "electric field gradients and quadrupole couplings", "method": {"name": "r²SCAN", "program": "our DFT code", "known_error": "In our tests on 74 crystals, 83 quadrupole couplings of various elements lay typically 10% from the measured ones, and within 25% four times in five, though small ones can be far off."}, "notes": ["The gradients are for atoms at rest. Vzz is the tensor's principal value of largest size. A coupling is the size of eQVzz/h, for the isotope's tabulated quadrupole moment Q (Stone, IAEA, INDC(NDS)-0833, 2021, and for Bi arXiv:2503.19488). The gradients are calculated with harder PAW data than usual, which can change the gradients at elements other than Bi by about a tenth.", "Spin–orbit coupling is left out, which can move the gradients at and beside Bi. In our tests it moved some heavy elements' by next to nothing, and Bi's in Bi₂Se₃ by over half.", "The gradient at Pd is what is left of large parts that cancel. In our repeats of gradients over 0.3 × 10²¹ V/m² that passed our other checks, our DFT code's and VASP's sizes differed by over a quarter at 3 of 36 sites of Pd and 12 of 55 of Pt."], "caution": "Some of these results are doubtful; see the notes after them.", "values": {"sites": {"Ca": {"Vzz_1e21_V_per_m2": 0.68, "asymmetry": 0.09, "isotope": "43Ca", "quadrupole_coupling_size_MHz": 0.67, "highest_NQR_line_MHz": 0.144}, "Pd": {"Vzz_1e21_V_per_m2": -2.59, "asymmetry": 0.0, "isotope": "105Pd", "quadrupole_coupling_size_MHz": 41.4, "highest_NQR_line_MHz": 12.4}, "Bi": {"Vzz_1e21_V_per_m2": 30.3, "asymmetry": 0.65, "Vzz_axis": "at right angles to c", "isotope": "209Bi", "quadrupole_coupling_size_MHz": 309, "highest_NQR_line_MHz": 49.8}}}, "structure": {"cell": {"a": 8.146, "c": 4.38}, "sites": [["Ca", "2a", 0, 0, 0], ["Pd", "8i", 0.1399, 0.598, 0], ["Bi", "4f", 0.2863, 0.2863, 0]], "relaxed_in": "r²SCAN", "starting_structure": "a calculated one from the Alexandria database"}, "ground_state": {"method": "r²SCAN", "program": "our DFT code", "energy_above_hull_meV_per_atom": 45, "magnetic_order": "none"}, "notes_on_the_results": {"notes": ["By Löwdin's projections, Bi's p orbital along the axis of Vzz holds 1.06 electrons, and the two across it 1.21 each on average. These counts move charge from anions to cations, so they compare only between sites with like neighbours, and to about 0.03 electron. In our tests an imbalance of under 0.2 electron followed the gradient poorly.", "At Ca and Pd, a coarser mesh of k-points may change the gradient by up to a quarter, or by 0.04 × 10²¹ V/m² where it is small."]}, "run_times": {"this_property": ["Our DFT code, r²SCAN single point with electric field gradients (14 atoms, 648 k-points, 800 eV cutoff): 56 s on 16 vCPUs (Intel Xeon).", "Our DFT code, r²SCAN single point with electric field gradients (14 atoms, 300 k-points, 800 eV cutoff): 2.8 min on 4 vCPUs (Intel Xeon).", "Our DFT code, r²SCAN single point (14 atoms, 300 k-points): 35 s on 4 vCPUs (Intel Xeon).", "Together these used 29 vCPU-minutes."]}}